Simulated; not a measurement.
{"formula": "V13Mo3", "space_group": "Amm2", "property": "plasma frequency and Fermi velocity", "method": {"name": "r²SCAN", "program": "The DFT code and BoltzTraP2 26.3.1", "known_error": "In our tests on 28 metals, its plasma frequencies missed the measured ones by 13% in the median and were mostly too high, most of all in the magnets Fe and FeSn, at 1.7 and 2.6 times the measured."}, "notes": ["BoltzTraP2 interpolated the bands from 2779 irreducible k-points. The sums over the Fermi surface are at 300 K, without spin–orbit coupling. The plasma frequency is Drude's, unscreened. All electrons are taken to have one mean free path λ, which isn't calculated. Correlations that make electrons heavier are left out."], "structure": {"cell": {"a": 6.033, "b": 8.268, "c": 8.766}, "sites": [["V", "2a", 0, 0, 0], ["V", "2a", 0, 0, 0.4896], ["V", "2b", 0.5, 0, 0.4907], ["V", "4c", 0.2487, 0, 0.2489], ["V", "4d", 0, 0.2518, 0.2455], ["V", "4e", 0.5, 0.2479, 0.7463], ["V", "8f", 0.2493, 0.2486, 0.9955], ["Mo", "2b", 0.5, 0, 0.0012], ["Mo", "4c", 0.2492, 0, 0.7428]], "relaxed_in": "r²SCAN", "starting_structure": "a calculated one from the Alexandria database"}, "values": {"plasma_frequency_eV": 6.3, "rms_fermi_velocity_1e5_m_per_s": 3.9, "resistivity_times_mean_free_path_1e-16_ohm_m2": 5.16, "lowest_plasma_frequency_eV": 6.25, "highest_plasma_frequency_eV": 6.37, "resistivity_times_mean_free_path_along_best_axis_1e-16_ohm_m2": 4.96, "resistivity_times_mean_free_path_along_worst_axis_1e-16_ohm_m2": 5.39}, "ground_state": {"method": "r²SCAN", "program": "dft", "energy_above_hull_meV_per_atom": 19, "magnetic_order": "none"}, "notes_on_the_results": {"notes": ["The plasma frequency is 6.37 eV along a, 6.27 along c and 6.25 along b, with a root mean square of 6.30. On their own k-mesh, these sums have 1.37 states per eV and atom at the Fermi level.", "The resistivity times λ is 4.96 × 10⁻¹⁶ Ω m² along a, 5.16 along c and 5.39 along b, with a harmonic mean of 5.16.", "The remaining notes are on the crystal's structure and ground state.", "Another structure of this formula, one built by analogy with a form of V₁₃Ga₃, in space group Amm2 too but with its atoms arranged differently, lies 10 meV per atom below the crystal."]}, "run_times": {"this_property": ["r²SCAN single point with band energies, 13 runs (16 atoms, 200 k-points): from 11 s (bands at 75 k-points) to 3.2 min (bands at 425 k-points) on 16 vCPUs, summing to 15 min.", "BoltzTraP2, band interpolation and Boltzmann transport, 5 runs (16 atoms, 17 bands): from 7 s (75 irreducible k-points) to 68 s (2,779 irreducible k-points) on 4 vCPUs (AMD EPYC), summing to 1.8 min.", "Together these used 4.1 vCPU-hours."]}}